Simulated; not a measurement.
{"formula": "PbSnCl4", "space_group": "P2_1/c", "property": "relaxed structure and formation energy", "method": {"name": "r²SCAN+rVV10", "program": "dft"}, "notes": ["A learned potential took the relaxation's first steps, and DFT finished it. No distortion of lower symmetry was looked for, except any that an order of spins or orbitals brings, so the crystal may be unstable against one.", "The values with spin–orbit coupling rest on a further run, with no atom moved. All the others leave it out. In our tests on four compounds of Pb, formation energies lay 0.12 eV per atom below measured enthalpies on average without the coupling, and 0.03 below with it.", "The hull is built from a list of measured and predicted phases of these elements, in the same method. Most of those were relaxed by a learned potential and then loosely by DFT, which in a few left the potential's cell as it was.", "Without spin–orbit coupling, which lowers free atoms of Tl, Pb, Bi and Po, the cohesive energy is too high.", "A label such as Cl1 counts that element's sites, in the structure's order.", "The formation energy is relative to fcc Pb, grey Sn and Cl₂ molecules.", "Our list of phases has no other structure of this formula, so none was compared.", "Without spin–orbit coupling, the gap in r²SCAN+rVV10 of a halide of Tl or Pb is typically about 10% too narrow.", "With spin–orbit coupling a gap in r²SCAN+rVV10 is usually too narrow, so it needn't be nearer the real one than the gap without."], "values": {"formation_energy_eV_per_atom": -1.285, "energy_above_hull_meV_per_atom": 56, "cohesive_energy_eV_per_atom": 3.25, "band_gap_eV": 2.84, "gap_is_direct": false, "least_direct_gap_eV": 2.91, "density_g_per_cm3": 4.51, "volume_Å3_per_atom": 28.72, "magnetic_order": "none", "formation_energy_with_spin_orbit_eV_per_atom": -1.227, "band_gap_with_spin_orbit_eV": 2.12, "least_direct_gap_with_spin_orbit_eV": 2.12, "dimensions_of_bonding": 3, "is_polar": false, "nearest_neighbours_Å": {"Sn–Cl": 2.82, "Pb–Cl": 2.88}, "neighbours": {"Pb": "6 Cl (2 at 2.88, 2 at 2.89 and 2 at 2.91 Å) [PbCl₆ octahedron, angles 81 to 99°]", "Sn": "6 Cl (2 at 2.82, 2 at 2.84 and 2 at 2.85 Å) [SnCl₆ octahedron, angles 81 to 99°]", "Cl1": "1 Sn at 2.82 Å and 2 Pb at 2.88 and 2.89 Å", "Cl2": "2 Sn at 2.84 and 2.85 Å and 1 Pb at 2.91 Å"}, "lowest_mixture_of_other_formulas": [{"formula": "PbCl2", "space_group": "Pnma", "share_of_atoms": 0.5, "formation_energy_eV_per_atom": -1.464, "structure_is_from": "the Materials Project"}, {"formula": "SnCl2", "space_group": "Pnma", "share_of_atoms": 0.5, "formation_energy_eV_per_atom": -1.218, "structure_is_from": "the Materials Project"}], "energy_above_that_mixture_meV_per_atom": 56}, "structure": {"cell": {"a": 7.009, "b": 7.014, "c": 7.012, "beta": 90.29}, "sites": [["Pb", "2a", 0, 0, 0], ["Sn", "2d", 0.5, 0, 0.5], ["Cl", "4e", 0.1577, 0.1519, 0.3497], ["Cl", "4e", 0.3469, 0.6589, 0.3395]], "relaxed_in": "r²SCAN+rVV10", "before_relaxation": {"source": "a calculated one from the Alexandria database", "space_group": "P2_1/c", "cell": {"a": 7.111, "b": 7.119, "c": 7.119, "beta": 90.28}, "sites": [["Pb", "2a", 0, 0, 0], ["Sn", "2d", 0.5, 0, 0.5], ["Cl", "4e", 0.1588, 0.1533, 0.3485], ["Cl", "4e", 0.3459, 0.66, 0.3384]]}}, "notes_on_the_results": {"notes": ["Through its 6 Cl, Pb shares corners with 4 Pb (Pb–Cl–Pb 118°) and 8 Sn. Through its 6 Cl, Sn shares corners with 8 Pb and 4 Sn (Sn–Cl–Sn 121°).", "No moments survive from a start with parallel spins.", "The band gap is indirect, from Γ to the zone-boundary point k = (0.5, 0.5, −0.5). The least direct gap lies at Γ. Here k is in the reciprocal axes of the conventional cell."], "on_the_method": {"known_error": "On compounds with a large volume per atom in our tests, it missed measured formation enthalpies by 0.06 eV per atom and volumes by 1.7% on average. Its competing phases and elements may have used any of our builds. Put on one zero, their energies agreed within 0.13 meV per atom in nine of ten, but about one magnetic run in fifty ended in another state."}}, "run_times": {"relaxation_and_ground_state": ["The learned potential PET-MAD, first guess at the structure, which DFT may not use (12 atoms): 10 s on 4 vCPUs (Intel Xeon).", "r²SCAN+rVV10 single point, 2 runs (12 atoms): 6 s (3×3×3 k-mesh) and 20 s (36 k-points, spin-polarised) on 4 vCPUs (Intel Xeon).", "r²SCAN+rVV10 single point (12 atoms, 108 k-points): 7 s on 16 vCPUs (Intel Xeon).", "r²SCAN+rVV10 relaxation (12 atoms, 36 k-points, 5 steps): 7 s on 16 vCPUs (Intel Xeon).", "r²SCAN+rVV10 single point with band energies (12 atoms, 36 k-points, bands at 85 k-points): 12 s on 16 vCPUs (Intel Xeon).", "r²SCAN+rVV10 single point with band energies (12 atoms, 36 k-points, bands at 10 k-points): 12 s on 4 vCPUs (Intel Xeon).", "r²SCAN+rVV10+SOC single point with band energies, 2 runs (12 atoms, 3×3×3 k-mesh): 6 s (bands at 13 k-points) and 9 s (with a search for the band edges over many further k-points) on 16 vCPUs (Intel Xeon).", "Together these used 14 vCPU-minutes."]}}